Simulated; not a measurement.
{"formula": "Cs2RbPa2O7", "space_group": "I4/mmm", "property": "Bader charges", "method": {"name": "r²SCAN, with Bader's analysis of the density", "program": "our DFT code", "known_error": "In our tests on over 100 crystals, our DFT code's and VASP's mean charges of an element differed by 0.01 e in the median, and by about 0.3 e at most, in perchlorates, where our DFT code's match a calculation with all the electrons."}, "notes": ["Sites are numbered by element in the order of the structure's list, and are given only where an element's atoms differ by 0.05 e or more.", "A Bader charge is not an oxidation state: in a salt it's usually smaller, and in an alloy it also counts how the atoms share the space.", "Our own script averages the atoms' charges, and gives any maximum of the density on a bond between two like atoms of a non-metal or metalloid to those atoms.", "Electrons between the atoms, as in an electride, count as an atom's unless the density has a maximum there.", "The values leave out spin–orbit coupling.", "The remaining notes are on the crystal's structure and ground state.", "Few compounds of Pa have been made, so a missing competing phase is likelier than usual."], "caution": "The crystal's structure or ground state is in some doubt; see the notes after the results.", "structure": {"cell": {"a": 4.421, "c": 23.804}, "sites": [["Cs", "4e", 0, 0, 0.1919], ["Rb", "2a", 0, 0, 0], ["Pa", "4e", 0, 0, 0.4083], ["O", "2b", 0, 0, 0.5], ["O", "4e", 0, 0, 0.3239], ["O", "8g", 0, 0.5, 0.0906]], "relaxed_in": "r²SCAN", "starting_structure": "a calculated one from the Alexandria database"}, "values": {"mean_charges_e": {"Cs": 0.85, "Rb": 0.84, "Pa": 2.94, "O": -1.2}, "charges_of_unlike_sites_e": {"O1": -1.19, "O2": -1.16, "O3": -1.23}, "mean_basin_volumes_Å3": {"Cs": 34.3, "Rb": 22.8, "Pa": 15.5, "O": 15.7}}, "ground_state": {"method": "r²SCAN", "program": "our DFT code", "energy_above_hull_meV_per_atom": 31, "magnetic_order": "none"}, "notes_on_the_results": {"notes": ["The remaining notes are on the crystal's structure and ground state.", "The ground state's Fermi level lies about 0.4 eV below a gap of about 3.4 eV, with 1 hole between them for every 12 atoms.", "By the formula's charges, its anions' p bands have holes, which r²SCAN tends to spread too far. A real crystal would probably trap those, on single anions or between two, and so have a gap.", "Spin–orbit coupling takes the ground state's density of states at the Fermi level from 0.47 to 0.31 per eV per atom."]}, "run_times": {"this_property": ["Our DFT code, r²SCAN single point with Bader charges (12 atoms, 512 k-points, spin-polarised): 2.6 min on 16 vCPUs (Intel Xeon)."]}}